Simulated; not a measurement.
{"formula": "BaCa2Zn6", "space_group": "P6/mmm", "property": "orbital make-up of the electronic states", "method": {"name": "r²SCAN, with Löwdin's projections of the states", "program": "our DFT code", "known_error": "In our tests on 61 crystals, our DFT code and VASP agreed within 0.05 eV on a centre and 1 point on a share nine times in ten, but another choice of orbitals often changes a share by 10 to 60% of itself, and typically moves a centre by 0.1 eV, or by 0.3 for an early metal's d and 0.7 for a metal's p."}, "notes": ["Our DFT code projects the states on free atoms' orbitals, made orthogonal by Löwdin's method, and our own script averages over energy, so counts and shares are approximate.", "A shell's centre is the mean energy of the middle 80% of its filled states, over all its element's atoms, and its marks are the means around their 10% and 90% points. Its count includes its share of the bonds, so a formally empty shell has one too.", "In our tests against measurement (in arXiv:1505.05245 and arXiv:2007.11150), r²SCAN put the d states of Zn and Cd 1.6 to 3.2 eV too high.", "Energies are from the Fermi level, and states are counted down to −17 eV. A shell may have gaps between its marks, so its centre is a mean and needn't be a level. Weight in a distant band can pull a mark far out, and the centre too.", "Densities of states are of both spins, and are converged to about 5%, except beside narrow peaks and in dips. Those at the Fermi level are averaged over about 0.1 eV, so beside a steep edge they take in its tail.", "The empty d shells of Ba and Ca are projected on for the shares, and not for the counts.", "The d shells of Ba and Ca are wide enough to take in part of the neighbours' states, so their weight at the Fermi level can be too high.", "These states are calculated without spin–orbit coupling, which would split Ba 5p."], "caution": "Some of these results are doubtful; see the notes after them.", "structure": {"cell": {"a": 7.798, "c": 4.07}, "sites": [["Ba", "1a", 0, 0, 0], ["Ca", "2c", "1/3", "2/3", 0], ["Zn", "6k", 0.3407, 0, 0.5]], "relaxed_in": "r²SCAN", "starting_structure": "a calculated one from the Alexandria database"}, "values": {"filled_shells": {"Ba 5p": {"electrons_per_atom": 6.0, "centre_eV": -13.58, "lower_mark_eV": -13.8, "upper_mark_eV": -13.2}, "Zn 3d": {"electrons_per_atom": 10.0, "centre_eV": -7.34, "lower_mark_eV": -7.7, "upper_mark_eV": -7.0}}, "states_at_the_fermi_level_per_eV_per_atom": 0.6, "mean_states_per_eV_per_atom_in_ranges_from_the_fermi_level": {"−1.5 to 0 eV": 0.47, "−0.3 to 0 eV": 0.64, "0 to 0.3 eV": 0.54, "0 to 1.5 eV": 0.58}, "shares_at_the_fermi_level_percent": {"Ca 3d": 23, "Ba 5d": 18, "Zn 3d": 1, "the rest": 59}, "states_at_the_fermi_level_per_eV_per_atom_of_its_element": {"Ba 5d": 0.96, "Ca 3d": 0.61, "Zn 3d": 0.005}}, "ground_state": {"method": "r²SCAN", "program": "our DFT code", "energy_above_hull_meV_per_atom": 58, "magnetic_order": "none"}, "notes_on_the_results": {"notes": ["Within 1.5 eV of the Fermi level the density of states, per eV and atom and averaged over about 0.1 eV, is highest (0.71) at +0.50 eV. Within 1.5 eV of the Fermi level it is lowest (0.28) at the lower end of that range.", "The rest of the states lies in shells that aren't named, such as most elements' outer s, or in no orbital, as between the atoms. At the Fermi level it is so large that the named shells are a poor description. Most metals' empty p shells aren't projected on, so their neighbours' counts and shares take in part of that weight."]}, "run_times": {"this_property": ["Our DFT code, r²SCAN single point with density of states, 2 runs (9 atoms, 324 k-points, 1,600-point k-mesh for the density of states): 11 to 21 s each on 16 vCPUs.", "Of these, the runs added for the analysis of the shells (methods run: r²SCAN) used 2.9 vCPU-minutes.", "Of these, the runs added for the analysis of the Fermi level (methods run: r²SCAN) used 5.6 vCPU-minutes.", "A calculation may also rest on runs that weren't added for it."]}}